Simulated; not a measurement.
{"formula": "Sm(SeO3)Cl", "space_group": "Pnma", "property": "point defect", "of": {"defect": "interstitial H"}, "method": {"name": "r²SCAN supercell at one k-point, searched from several starting structures in PBEsol, corrected for its size, and set against HSE06's band edges", "program": "VASP 6.6.1, with our DFT code for the band edges and the permittivity, and pydefect 0.10.1 for the correction"}, "notes": ["Charges from +1 to −1 were calculated, in a supercell of 48 atoms whose images lie 10.2 Å apart. There, at one mean-value k-point, away from Γ, VASP relaxed 13 defect structures with PBEsol, and then, with r²SCAN, the best at each charge that the defect held. A relaxation stops, often at its first step in the second functional, once it is predicted to gain under 4 meV more in the first or 8 meV in the second, and that gain is counted. One that runs out of steps may have up to 50 meV left. The size correction (after Kumagai and Oba) uses a static permittivity of 7.7 to 9.0 by axis.", "Aligned by the mean electrostatic potential, HSE06's valence-band top lies 0.59 eV below r²SCAN's, and its conduction-band bottom 0.44 eV above r²SCAN's, whose gap is 5.01 eV with the supercell's settings. The 4f electrons of Sm are held in the core, so any band edge, level or trapping that they would bring is left out. Unless it is said below, a deep level stays put while those edges move, so its depth changes by that edge's shift.", "Only its likeliest places were calculated, so a lower one may have been missed. Only the nearest neighbours are listed, so longer bonds may be left out. HSE06 often makes so wide a gap too narrow, by a few tenths of an eV or, in the widest, by over 2 eV, so levels may lie further from one edge or both than is given, and one just inside the true gap may be missed. The edges' error also passes into the formation energies of charged states, and of those with a shallow or localised carrier.", "The remaining notes are on the crystal's structure and ground state.", "Sm is calculated as trivalent, with its 4f electrons held in the core, so their moment and levels are left out. Its PAW file is pslibrary's, regenerated with an added f projector that was set by agreement with VASP.", "Sm's empty 4f level may really lie below the conduction band, and narrow the gap.", "The gap in r²SCAN is usually too narrow, unless a real 4f level lies inside it."], "structure": {"cell": {"a": 7.38, "b": 7.104, "c": 8.974}, "sites": [["Sm", "4c", 0.1087, 0.25, 0.0382], ["Se", "4c", 0.213, 0.25, 0.6308], ["Cl", "4c", 0.4438, 0.25, 0.1823], ["O", "4c", 0.2519, 0.25, 0.8145], ["O", "8d", 0.143, 0.5754, 0.0688]], "relaxed_in": "r²SCAN", "starting_structure": "a calculated one from the Materials Project"}, "values": {"host_band_gap_eV": 6.04, "stable_charges": [1, 0, -1], "transition_levels": [{"charges": "+1/0", "above_valence_band_eV": 3.51, "below_conduction_band_eV": 2.53}, {"charges": "0/-1", "above_valence_band_eV": 3.8, "below_conduction_band_eV": 2.24}], "formation_energy_with_fermi_level_at_valence_band_top_eV": {"+1": -1.6, "0": 1.91, "-1": 5.72}, "formation_energy_with_fermi_level_in_mid_gap_eV": 1.42, "growth_for_these_energies": {"chemical_potentials_from_elements_at_0_K_eV": {"H": -1.02}, "in_equilibrium_with": ["elemental Se", "solid Sm(OH)₂Cl from the Materials Project", "solid Sm₃O₂(SeO₃)₂Cl from OQMD", "solid Sm₂O(SeO₃)₂ from OQMD"]}, "unpaired_electrons": {"+1": 0, "0": 1, "-1": 0}, "capture_of_a_carrier": {"charge_before": 0, "captures": "hole", "zero_phonon_line_eV": 3.51, "relaxation_energy_eV": 1.87, "mean_phonon_energy_meV": 43, "huang_rhys_factor": 43.2, "classical_barrier_to_nonradiative_capture_eV": 0.36, "emission_peak_if_radiative_eV": 1.65, "emission_width_at_300_K_eV": 0.81}}, "ground_state": {"method": "r²SCAN", "program": "our DFT code", "energy_above_hull_meV_per_atom": 0, "magnetic_order_without_4f_moments": "none"}, "notes_on_the_results": {"notes": ["At a charge of +1, it has 1 O at 0.99 Å. At a charge of 0, with one unpaired electron and 58% of the atoms' spin on one Se, it has 1 O at 0.97 Å. At a charge of −1, it has 1 Se at 1.51 Å.", "By these energies the crystal can't form from Cl₂ and O₂ at 1000 K and 1 bar (−1.20 eV for Cl and −1.10 eV for O), so the growth that needs the least of those gases is taken, whether or not it is the best. The competing phases have Sm only as trivalent, so a real phase with another valence could raise the defect's least cost. From H₂ gas at 1000 K and 1 bar, whatever else that would form, H⁺ costs −1.90 eV with the Fermi level at the valence-band top.", "At a charge of 0 the defect can capture a hole from the valence-band top, which frees 3.51 eV. The atoms then move, by 4.8 amu^½ Å in mass-weighted distance, and give 1.87 eV to phonons, so the emission peaks at 1.65 eV. Of that relaxation, 0.33 eV is the correction for the cell's size, mostly for the ions' polarisation beyond it. The motion and its forces are only those within the cell. By the forces that set off that motion, the phonons' mean energy is 43 meV, and so the Huang–Rhys factor is 43. That makes the band 0.67 eV wide at half its height in the cold, and 0.81 eV at 300 K. The two states' parabolas cross 0.36 eV up, which is the classical barrier to capture without light. Any error in HSE06's gap passes into these energies. Stiff modes rule the phonons' mean energy, so the Huang–Rhys factor is a lower bound. The hole is taken from its band's edge, though by this method it first traps itself in this crystal, by 0.77 eV, which would lower the zero-phonon line by as much. In our tests in GaN, this method's emission peaks were 0.15 to 0.9 eV too low.", "Steam and hydrogen's other gaseous compounds are counted only as solids at 0 K, so in a crystal that hydrogen reduces easily the true formation energy is higher. With the Fermi level less than 1.60 eV above the valence-band top, or less than 0.33 eV below the conduction-band bottom, its energy is below zero, so it would form until it had pushed the Fermi level back."], "on_the_method": {"known_error": "This sort of defect wasn't checked systematically, but donors' levels deeper than 0.1 eV were 0.4 eV from measured ones on average, and anion vacancies' 0.6 eV; formation energies were 0.5 eV off for Schottky and Frenkel pairs, nearly all in halides, and a like calculation of neutral oxygen vacancies was 0.8 eV off."}}, "run_times": {"this_property": ["Our DFT code, r²SCAN single point (24 atoms, 24 k-points): 25 s on 4 vCPUs (Intel Xeon).", "Our DFT code, HSE06 single point with band energies (24 atoms, 3×3×3 k-mesh, bands at 3 k-points): 4.9 min on 16 vCPUs (Intel Xeon).", "Our DFT code, r²SCAN single point with band energies (24 atoms, 54 k-points, bands at 4 k-points): 47 s on 4 vCPUs (Intel Xeon).", "Our DFT code, r²SCAN DFPT Γ-point phonons, permittivity and Born charges with their ground state (24 atoms, 24 k-points, 32-point k-mesh for the field's response in a reduced basis): 9.6 min on 16 vCPUs (AMD EPYC).", "pydefect, finite-size charge corrections, 15 runs: 2 to 3 s each on 4 vCPUs (AMD EPYC), summing to 36 s.", "Its runs, timed or not, include those on the perfect crystal, and any on an element, but not those behind its hull of competing phases."]}}